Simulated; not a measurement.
{"material": "amorphous SiO₂/largely crystalline HfO₂ with an oxide layer of Nd, at 3.6×10¹⁴ cations/cm²", "family": "thinner and thicker dipole layers between amorphous silica and largely crystalline hafnia", "design": {"dopant": "Nd", "codopant": null, "share": 50, "cations": 4}, "added_cations_1e14_per_cm2": {"Nd": 3.63}, "method": "Learned potentials made this structure. NEP89 quenched the two films, and PET-MAD relaxed them, and then, with every mass set to 25 u, melted the middle of the stack at 5000 K, held it at 3200 K for 4.5 ps, cooled it to 1400 K in 9 ps and then to 100 K, and relaxed it. r²SCAN in our DFT code at 500 eV (PAW, Γ point, dipole correction) then relaxed it for up to 12 steps, towards 0.12 eV/Å. Atoms tagged 0 stayed where the potentials put them, and those tagged 2 moved as one body. The undoped stacks' and crystalline oxides' values were calculated beforehand in our DFT code, with the same PAW files. A threshold shift is the vacuum step of a blank, which is the same stack with a layer of HfO₂, less this stack's. The learned potential is poor for open 4f shells, so it melted La in place of Nd, and only the DFT relaxation tells the two apart. There Nd is trivalent, with its 4f electrons held in the core, so their levels are left out of the gap. The blank's layer has as many cations as this one. What HSE06 adds to the blank is taken from a blank with eight. No cell was tested for whether bonds still join the silica to the hafnia.", "check_against_measurements": "At this dose the method failed its check. With La, Al and Y, mean shifts from the blank were 0.165 V off, where predicting no shift gives 0.166, though the three came out in the measured order. From the stack with no layer, which wasn't the check's zero, they were 0.05 V off. The measured values were interpolated or scaled from other doses, and the other elements and quantities are unchecked at this one. No measured shift was compared for Nd.", "limits": "There is no silicon channel, gate metal or fixed charge, and the layer was put at the interface by hand. The potentials have no explicit long-range electrostatics. PET-MAD's energies favour large dipoles more than r²SCAN's do, so it probably exaggerates differences between layers. The slab's free faces can set its gap. The melt's height is fixed by an assumed volume for each oxide, which the added thickness mostly repeats.", "note": "This is one small glass. Its step scatters from glass to glass by 0.6 to 1.2 V, depending on the layer, so only the mean of many is a prediction. A state's shares are as our DFT code divides it among the atoms, and another division would give other shares.", "caution": "Some of these results are doubtful; see the notes after them.", "zero_of_the_shifts": "The blank only adds HfO₂ to HfO₂, which should shift nothing, yet its vacuum step lies 0.21 ± 0.05 V from that of the stack with no layer, for an unknown cause. So the zero of these shifts is unsure by about that much, and those from the blank were mostly more negative than the measured ones.", "threshold_shift_of_all_cells_V": {"mean": -0.3, "standard_error": 0.073, "cells": 127, "mean_from_the_stack_with_no_layer": -0.086}, "r2SCAN": {"vacuum_step_hafnia_less_silica_eV": -1.793, "slab_gap_eV": 4.041, "highest_filled_state_shares": {"Si": 0.01, "O": 0.94, "Hf": 0.03, "Nd": 0.01}, "lowest_empty_state_shares": {"Si": 0.0, "O": 0.4, "Hf": 0.6, "Nd": 0.0}, "threshold_shift_V": -0.07, "largest_force_left_eV_per_angstrom": 0.101, "dopants": {"Nd": {"effective_coordination_number": 4.73, "oxygen_bond_angstrom": 2.347, "share_of_its_oxygens_on_Si": 0.19, "share_of_its_oxygens_on_Hf": 0.81}}, "Si_O_Si_bridges": 45, "oxygens_on_one_Si": 6, "O_O_bonds": 0}, "structure_from_the_learned_potentials": {"cell_angstrom": [10.5, 10.5, 28.0], "elements": "Si O Si O O O O O O Si O O O O Si Si O Si O Si O O O O Si O Si Si O O Si O O Si Si Si O O O Si O Si O O O Si Si Si Si O O O O O O O O O O O Si Si O O Si O O Si O O O O Hf O O O O O O O O O O O Hf Hf Hf O Hf O O O O O Hf Hf O O Hf O Hf O O O Hf O O O O Hf Hf O O Hf O O O O Hf Hf O O Hf Hf O O Hf O O Hf O O O Hf Hf O O O Hf O Hf O Hf O O Nd Nd O O O Nd O O Nd", "tags": "1110101011001010111000011000011000001001101011011110011011100010000111001111212221121112122211122121222212112221222121112112111221111221122122221111111111", "positions_angstrom": [[5.141, 10.074, 13.014], [10.211, 0.902, 10.166], [2.162, 9.21, 12.875], [9.895, 1.526, 6.166], [6.009, 3.056, 12.297], [2.95, 8.216, 5.444], [3.819, 9.126, 13.033], [3.954, 6.67, 8.868], [8.355, 1.951, 11.775], [8.868, 0.63, 11.011], [7.539, 0.433, 5.397], [5.524, 9.154, 5.368], [0.81, 7.194, 18.984], [8.316, 4.594, 7.809], [8.1, 8.719, 12.549], [4.426, 3.384, 8.691], [3.458, 2.396, 12.499], [7.182, 4.759, 8.945], [1.783, 2.263, 10.563], [0.412, 2.685, 6.709], [1.203, 8.597, 7.355], [1.874, 0.763, 8.333], [1.94, 2.366, 6.292], [7.055, 6.326, 9.306], [6.444, 7.158, 10.56], [10.326, 4.081, 6.144], [7.068, 9.426, 5.839], [8.041, 10.284, 8.438], [0.317, 2.795, 8.337], [5.526, 8.401, 9.975], [1.957, 1.767, 12.123], [9.375, 7.399, 7.389], [2.1, 6.208, 6.938], [9.219, 7.242, 5.772], [4.06, 9.236, 6.098], [2.875, 1.327, 7.143], [0.858, 2.231, 13.151], [3.12, 4.274, 8.363], [8.546, 5.795, 5.446], [7.576, 3.403, 11.812], [5.159, 0.533, 14.293], [1.636, 7.568, 6.165], [7.756, 7.848, 11.26], [5.764, 4.244, 8.338], [7.559, 3.91, 10.272], [4.822, 2.151, 11.634], [8.265, 1.59, 6.274], [4.186, 8.236, 9.093], [1.582, 7.756, 10.318], [4.588, 2.795, 10.183], [7.782, 10.419, 10.017], [0.289, 7.352, 5.239], [3.415, 0.221, 6.099], [1.646, 7.939, 11.936], [2.82, 8.708, 9.832], [9.588, 9.929, 8.103], [5.589, 6.245, 11.539], [5.204, 0.56, 11.698], [9.004, 10.047, 12.234], [7.849, 1.303, 7.853], [10.303, 8.498, 8.152], [2.657, 5.803, 8.412], [1.669, 6.234, 9.666], [7.112, 9.356, 7.471], [8.732, 4.411, 6.265], [4.313, 8.902, 7.649], [8.168, 8.371, 5.237], [0.91, 1.655, 9.347], [1.998, 0.13, 12.095], [0.146, 8.253, 9.725], [4.19, 2.051, 7.789], [7.878, 3.098, 5.773], [5.878, 1.853, 15.539], [7.754, 0.939, 19.141], [9.874, 5.2, 17.906], [4.144, 1.992, 16.941], [0.765, 4.316, 22.762], [5.292, 3.836, 15.29], [4.266, 4.317, 22.762], [0.766, 9.566, 22.762], [9.518, 1.907, 20.753], [1.384, 0.232, 18.995], [10.242, 3.672, 15.578], [7.766, 9.565, 22.761], [7.078, 8.079, 15.247], [4.654, 4.123, 17.255], [6.11, 7.501, 18.653], [4.268, 9.565, 22.762], [2.146, 8.675, 18.867], [6.017, 9.882, 20.942], [6.015, 1.909, 20.753], [9.518, 9.882, 20.941], [6.589, 3.22, 17.589], [10.062, 8.862, 17.315], [3.798, 7.199, 16.568], [2.516, 8.415, 22.333], [4.263, 7.125, 22.7], [2.941, 5.24, 16.836], [9.517, 3.166, 22.335], [7.777, 8.65, 18.613], [4.267, 5.75, 21.232], [7.769, 4.316, 22.763], [7.769, 7.124, 22.703], [4.268, 1.875, 22.709], [9.345, 7.149, 18.406], [2.516, 4.634, 20.944], [6.555, 6.379, 14.437], [5.338, 5.943, 17.636], [9.517, 4.63, 20.94], [6.017, 3.165, 22.336], [9.517, 8.414, 22.333], [1.189, 9.193, 14.195], [0.767, 7.124, 22.706], [4.268, 0.503, 21.237], [2.511, 7.161, 20.748], [4.094, 7.973, 18.811], [0.767, 1.875, 22.708], [2.335, 8.478, 16.928], [0.895, 4.814, 16.677], [10.287, 8.252, 15.363], [2.518, 1.913, 20.754], [5.662, 8.248, 16.626], [8.426, 10.256, 17.449], [2.517, 3.167, 22.337], [3.749, 6.893, 14.689], [0.498, 6.477, 15.609], [2.683, 1.849, 18.573], [6.018, 4.633, 20.944], [6.018, 7.158, 20.75], [5.842, 1.641, 18.622], [4.23, 0.509, 19.173], [9.596, 1.291, 17.051], [7.666, 6.114, 19.148], [7.768, 0.5, 21.235], [0.766, 5.752, 21.232], [6.508, 0.545, 16.983], [1.264, 3.159, 18.026], [7.767, 1.874, 22.704], [0.768, 0.502, 21.236], [7.672, 2.363, 14.913], [7.769, 5.749, 21.233], [9.52, 7.158, 20.75], [6.017, 8.415, 22.332], [2.518, 9.886, 20.945], [8.452, 9.735, 15.469], [8.056, 4.745, 15.136], [4.727, 5.414, 13.415], [8.412, 7.078, 16.347], [8.842, 7.928, 13.748], [4.212, 3.263, 19.042], [9.304, 2.934, 18.522], [8.187, 4.37, 12.897], [6.564, 9.151, 13.195], [9.781, 1.542, 14.621]]}, "structure_after_r2SCAN": {"cell_angstrom": [10.5, 10.5, 28.0], "elements": "Si O Si O O O O O O Si O O O O Si Si O Si O Si O O O O Si O Si Si O O Si O O Si Si Si O O O Si O Si O O O Si Si Si Si O O O O O O O O O O O Si Si O O Si O O Si O O O O Hf O O O O O O O O O O O Hf Hf Hf O Hf O O O O O Hf Hf O O Hf O Hf O O O Hf O O O O Hf Hf O O Hf O O O O Hf Hf O O Hf Hf O O Hf O O Hf O O O Hf Hf O O O Hf O Hf O Hf O O Nd Nd O O O Nd O O Nd", "tags": "1110101011001010111000011000011000001001101011011110011011100010000111001111212221121112122211122121222212112221222121112112111221111221122122221111111111", "positions_angstrom": [[5.149, 10.032, 12.918], [10.227, 0.898, 10.16], [2.158, 9.224, 12.81], [9.895, 1.526, 6.166], [6.006, 3.027, 12.272], [2.95, 8.216, 5.444], [3.811, 9.117, 12.941], [3.954, 6.67, 8.868], [8.378, 1.974, 11.755], [8.876, 0.651, 10.988], [7.539, 0.433, 5.397], [5.524, 9.154, 5.368], [0.942, 7.191, 18.876], [8.316, 4.594, 7.809], [8.118, 8.715, 12.461], [4.426, 3.384, 8.691], [3.474, 2.353, 12.494], [7.18, 4.767, 8.938], [1.777, 2.297, 10.561], [0.412, 2.685, 6.709], [1.203, 8.597, 7.355], [1.874, 0.763, 8.333], [1.94, 2.366, 6.292], [7.044, 6.343, 9.24], [6.456, 7.165, 10.506], [10.326, 4.081, 6.144], [7.068, 9.426, 5.839], [8.041, 10.284, 8.438], [0.317, 2.795, 8.337], [5.518, 8.412, 9.971], [1.959, 1.769, 12.107], [9.375, 7.399, 7.389], [2.1, 6.208, 6.938], [9.219, 7.242, 5.772], [4.06, 9.236, 6.098], [2.875, 1.327, 7.143], [0.886, 2.233, 13.16], [3.12, 4.274, 8.363], [8.546, 5.795, 5.446], [7.576, 3.413, 11.814], [5.17, 0.466, 14.214], [1.636, 7.568, 6.165], [7.793, 7.855, 11.164], [5.764, 4.244, 8.338], [7.562, 3.945, 10.282], [4.821, 2.124, 11.606], [8.265, 1.59, 6.274], [4.177, 8.237, 9.091], [1.565, 7.75, 10.301], [4.575, 2.794, 10.178], [7.774, 10.443, 10.012], [0.289, 7.352, 5.239], [3.415, 0.221, 6.099], [1.615, 7.943, 11.914], [2.804, 8.702, 9.817], [9.588, 9.929, 8.103], [5.624, 6.24, 11.487], [5.216, 0.537, 11.619], [9.014, 10.061, 12.204], [7.849, 1.303, 7.853], [10.303, 8.498, 8.152], [2.657, 5.803, 8.412], [1.668, 6.227, 9.664], [7.112, 9.356, 7.471], [8.732, 4.411, 6.265], [4.313, 8.902, 7.649], [8.168, 8.371, 5.237], [0.92, 1.665, 9.346], [1.988, 0.135, 12.022], [0.127, 8.239, 9.72], [4.19, 2.051, 7.789], [7.878, 3.098, 5.773], [5.876, 1.813, 15.42], [7.902, 1.05, 19.009], [9.963, 5.212, 17.838], [4.189, 2.047, 16.792], [0.902, 4.443, 22.639], [5.377, 3.838, 15.152], [4.403, 4.443, 22.639], [0.903, 9.692, 22.64], [9.655, 2.034, 20.63], [1.53, 0.289, 18.859], [10.169, 3.673, 15.586], [7.903, 9.691, 22.639], [7.143, 8.024, 15.134], [4.72, 4.178, 17.106], [6.227, 7.519, 18.498], [4.404, 9.691, 22.639], [2.29, 8.689, 18.768], [6.154, 10.009, 20.82], [6.152, 2.036, 20.63], [9.654, 10.008, 20.819], [6.719, 3.299, 17.402], [10.129, 8.863, 17.199], [3.888, 7.219, 16.423], [2.652, 8.541, 22.21], [4.4, 7.251, 22.577], [3.003, 5.267, 16.742], [9.654, 3.292, 22.212], [7.868, 8.702, 18.512], [4.404, 5.876, 21.109], [7.906, 4.442, 22.64], [7.906, 7.25, 22.58], [4.405, 2.002, 22.586], [9.465, 7.175, 18.294], [2.653, 4.76, 20.821], [6.586, 6.334, 14.382], [5.48, 5.969, 17.425], [9.654, 4.756, 20.817], [6.154, 3.291, 22.213], [9.654, 8.54, 22.21], [1.197, 9.242, 14.136], [0.904, 7.25, 22.583], [4.405, 0.629, 21.114], [2.648, 7.287, 20.626], [4.21, 7.919, 18.712], [0.904, 2.001, 22.585], [2.461, 8.524, 16.844], [0.934, 4.837, 16.56], [10.31, 8.255, 15.249], [2.655, 2.039, 20.631], [5.741, 8.299, 16.504], [8.485, 10.275, 17.333], [2.654, 3.293, 22.214], [3.802, 6.87, 14.565], [0.585, 6.512, 15.547], [2.803, 1.888, 18.437], [6.155, 4.759, 20.821], [6.154, 7.284, 20.628], [5.991, 1.758, 18.512], [4.381, 0.607, 19.055], [9.729, 1.249, 16.916], [7.773, 6.171, 19.033], [7.905, 0.626, 21.112], [0.903, 5.878, 21.11], [6.569, 0.59, 16.898], [1.344, 3.185, 17.931], [7.904, 2.0, 22.582], [0.905, 0.629, 21.113], [7.672, 2.292, 14.804], [7.906, 5.876, 21.11], [9.657, 7.284, 20.628], [6.154, 8.541, 22.209], [2.655, 10.012, 20.822], [8.51, 9.734, 15.362], [7.948, 4.633, 15.178], [4.835, 5.355, 13.343], [8.476, 7.049, 16.254], [8.86, 7.912, 13.647], [4.357, 3.321, 18.889], [9.492, 2.925, 18.363], [8.141, 4.362, 12.936], [6.573, 9.118, 13.093], [9.772, 1.544, 14.582]]}, "notes_on_the_results": {"known_limit": "Where our DFT code holds a lanthanide's 4f shell in the core, it uses pslibrary's PAW files with an added f projector. That projector was set by agreement with VASP, so a repeat in VASP isn't wholly independent. "}, "run_times": ["melt and quench of 2 cells with the learned potential PET-MAD, 64 runs (154 atoms): 2,499 to 5,071 s each on 4 vCPUs (AMD EPYC, Intel Xeon).", "r²SCAN relaxation in our DFT code, 127 runs (154 atoms): 107 to 627 s each on 16 vCPUs (AMD EPYC, Intel Xeon).", "HSE06 single point in our DFT code, 4 runs (154 atoms): 523 to 857 s each on 16 vCPUs (AMD EPYC, Intel Xeon)."]}